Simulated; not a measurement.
{"formula": "BeGeN2", "space_group": "I-42d", "property": "effective masses", "method": {"name": "r²SCAN without spin–orbit coupling or phonons, as the bare bands' conductivity masses, averaged over each edge's carriers at 300 K", "program": "The DFT code and BoltzTraP2 26.3.1", "known_error": "In our tests against HSE06 with spin–orbit coupling, r²SCAN's mean masses were 8% off for the electrons of 12 semiconductors and 13% off for the holes of nine, which were mostly too light."}, "notes": ["A carrier's mass is the harmonic mean over directions.", "The distance to the next band is the least at one k-point, among the states within 0.1 eV of the edge.", "Coordinates of k are in the reciprocal axes of the conventional cell.", "The remaining notes are on the crystal's structure and ground state.", "The gap in r²SCAN is typically 20 to 30% too narrow, by our tests."], "values": {"electron_mass_mₑ": 0.38, "electron_masses_by_direction_mₑ": {"in the ab plane": 0.42, "along c": 0.32}, "electron_density_of_states_mass_mₑ": 0.65, "effective_density_of_conduction_states_at_300_K_per_cm3": 1.3e+19, "conduction_bottom_at": "zone-boundary point k = (0, 0, 1)", "distance_to_the_next_conduction_band_eV": 0.0, "hole_mass_mₑ": 0.85, "hole_masses_by_direction_mₑ": {"in the ab plane": 0.81, "along c": 0.94}, "hole_density_of_states_mass_mₑ": 2.3, "effective_density_of_valence_states_at_300_K_per_cm3": 8.5e+19, "valence_top_at": "Γ", "distance_to_the_next_valence_band_eV": 0.0}, "structure": {"cell": {"a": 4.177, "c": 8.429}, "sites": [["Be", "4a", 0, 0, 0], ["Ge", "4b", 0, 0, 0.5], ["N", "8d", 0.2321, 0.25, 0.125]], "relaxed_in": "r²SCAN", "starting_structure": "a calculated one from the Alexandria database"}, "ground_state": {"method": "r²SCAN", "program": "dft", "energy_above_hull_meV_per_atom": 0, "magnetic_order": "none"}, "notes_on_the_results": {"notes": ["Two bands meet at the conduction bottom.", "Two bands meet at the valence top."]}, "run_times": {"this_property": ["r²SCAN single point with band energies, 6 runs (8 atoms, 128 k-points): from 6 s (bands at 84 k-points) to 10 s (bands at 320 k-points) on 4 vCPUs (AMD EPYC), summing to 54 s.", "BoltzTraP2, band interpolation and Boltzmann transport (8 atoms, 5 bands, 738 irreducible k-points): 52 s on 4 vCPUs (Intel Xeon).", "Together these used 7.1 vCPU-minutes."]}}